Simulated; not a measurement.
{"material": "amorphous C₆₃Si₃₇ at 2.143 g/cm³", "family": "covalent amorphous films", "design": {"base": "C", "second": "Si", "second_percent": 37, "third": null, "third_percent": 0, "fourth": null, "fourth_percent": 0, "packing": 79}, "nominal_atomic_percent": {"C": 63.0, "Si": 37.0}, "method": "One cell of this glass, which learned potentials quenched from the melt and DFT then relaxed. One cell's values scatter about the glass's. Springs hindered gas molecules from forming while it was hot, and where there is Si they also hinder any O from bonding to C or H. The density is an input. So fast a quench leaves far more dangling bonds than a real film has, and the composition may really crystallise or unmix. VASP then calculated the cells in r²SCAN+rVV10 at one k-point, without spin. A cell counts as relaxed if no force is over 0.15 eV/Å. A learned potential proposes how the ions follow a strain or a field, and directions in which it slides are pinned. That can leave one cell's modulus a fifth too high. The moduli are Voigt's averages, an upper bound. Neighbours are counted within 0.4 Å of the sum of their covalent radii but not across four-membered rings, and their means are over the atoms other than hydrogen. The mean bond length averages each kind of bond's median, and leaves out bonds to hydrogen. The formation energy is from the elements' crystals and molecules, whose runs had their own cutoff and k-meshes, with no correction. The electrons' responses are plain r²SCAN's. The spectrum is of independent electrons on a finer mesh, with the empty bands raised by HSE06's shift. The index is at 633 nm, from ε∞ in a finite field, with that spectrum's dispersion. A defect's absorption can pull a cell's index below √ε∞.", "check_against_measurements": {"summary": "Against measurements on deposited films, at their measured densities, this method's mean error, and its root-mean-square error in a change, were: Young's modulus 15% high and 31% (9 cases, and 4 with no value); index 31% high and 76% (10 cases, and 7 with no value); dielectric constant κ 4% low and 23% (13 cases, and 1 with no value). Over amorphous materials of all sorts, they were 1% high and 2% for 50 bond lengths, and 1% high and 13% for 53 coordination numbers. The index did no better than predicting no change. No formation energy or thermal conductivity was compared.", "properties": {"Young's modulus": {"bar": "missed, with an error in a change of 31%, against a bar of 22% and 143% for predicting no change", "least_change_taken_as_resolved": "37%"}, "dielectric constant κ": {"bar": "missed, with an error in a change of 23%, against a bar of 15% and 40% for predicting no change", "least_change_taken_as_resolved": "27%"}, "mean bond length": {"bar": "missed, with an error in a change of 2.7% among films, against a bar of 2% and 22% for predicting no change", "least_change_taken_as_resolved": "4%"}, "mean coordination number": {"bar": "missed, with an error in a change of 13% (15% among films), against a bar of 10% and 69% for predicting no change", "least_change_taken_as_resolved": "17%"}}, "failed": {"refractive index": "an error in a change of 76%, against a bar of 3.5% and 18% for predicting no change"}}, "atoms_in_the_cell": {"C": 63, "Si": 37}, "density_g_per_cm3": 2.143, "youngs_modulus_gpa": 163.896, "mean_coordination": 3.48, "mean_bond_length_angstrom": 1.823, "formation_energy_ev_per_atom": 0.476, "pressure_gpa": -6.229, "bulk_modulus_gpa": 89.736, "shear_modulus_gpa": 68.541, "hse06_gap_between_levels_at_gamma_ev": 0.188, "failures": ["It gave no response to a field. Its gap in r²SCAN is under 0.25 eV, which is too narrow for a finite field."], "structure_from_the_learned_potential": {"cubic_cell_side_angstrom": 11.164, "positions_angstrom": {"C": [[1.82, 1.099, 11.138], [8.777, 6.337, 3.026], [1.793, 4.951, 8.131], [6.419, 0.07, 10.619], [8.275, 1.891, 1.883], [7.095, 6.043, 7.016], [2.179, 3.566, 7.877], [6.531, 8.201, 8.306], [11.091, 1.348, 3.685], [1.633, 3.534, 2.005], [4.588, 4.655, 6.265], [8.707, 7.16, 8.593], [10.832, 0.404, 7.869], [0.497, 5.29, 7.811], [4.808, 0.462, 3.814], [2.429, 4.676, 2.001], [6.069, 2.558, 10.651], [6.948, 9.219, 9.223], [6.95, 4.684, 1.079], [5.486, 1.266, 1.623], [4.636, 0.445, 2.346], [9.136, 8.097, 9.551], [10.527, 3.088, 10.755], [6.803, 3.757, 3.821], [8.523, 0.613, 1.131], [10.359, 0.969, 8.911], [7.412, 7.157, 7.995], [7.712, 11.089, 0.09], [5.499, 1.222, 0.082], [10.787, 4.782, 6.778], [3.633, 10.712, 1.574], [9.222, 3.048, 10.329], [10.467, 8.09, 10.096], [2.472, 9.923, 5.111], [5.898, 6.3, 3.786], [6.479, 1.05, 5.729], [9.663, 6.292, 8.125], [4.232, 5.252, 10.615], [3.333, 7.634, 7.408], [8.218, 5.186, 6.492], [6.017, 0.984, 4.378], [9.78, 11.112, 1.221], [9.486, 5.362, 7.033], [10.878, 9.162, 10.998], [1.623, 7.033, 10.229], [4.344, 5.522, 9.283], [8.573, 10.06, 10.785], [1.701, 2.43, 8.461], [1.935, 8.12, 0.034], [5.288, 8.103, 5.663], [8.203, 9.108, 9.87], [0.246, 7.098, 9.662], [9.844, 10.074, 0.235], [1.92, 3.728, 4.832], [9.745, 3.808, 4.17], [0.397, 0.158, 6.759], [2.971, 7.753, 0.966], [10.966, 6.291, 8.591], [5.034, 10.501, 8.319], [3.536, 1.454, 6.351], [6.115, 10.379, 9.454], [1.084, 9.242, 0.243], [3.05, 6.765, 4.589]], "Si": [[2.907, 5.019, 3.8], [1.657, 2.248, 3.623], [3.86, 8.897, 1.987], [9.847, 2.496, 2.843], [8.238, 1.723, 6.238], [10.209, 0.633, 5.234], [7.182, 5.394, 2.749], [2.374, 8.191, 5.766], [10.258, 5.275, 2.993], [6.694, 2.03, 2.905], [11.029, 10.999, 2.581], [3.608, 0.551, 11.007], [8.678, 7.712, 4.118], [0.759, 9.743, 5.72], [4.108, 6.5, 6.121], [0.123, 4.297, 5.119], [2.788, 6.432, 8.745], [5.251, 0.966, 7.169], [0.648, 1.927, 9.957], [3.314, 10.668, 9.004], [2.15, 0.886, 7.49], [8.159, 3.807, 5.141], [3.147, 3.354, 6.29], [4.598, 7.691, 3.929], [5.626, 4.81, 7.851], [10.158, 9.558, 4.236], [6.319, 2.559, 8.761], [11.078, 3.67, 1.276], [8.738, 2.037, 8.735], [5.548, 4.196, 0.188], [2.812, 5.931, 0.572], [6.747, 7.087, 5.319], [3.231, 0.412, 4.765], [5.216, 4.627, 4.394], [1.673, 10.828, 1.15], [7.784, 3.155, 0.418], [4.976, 8.728, 7.402]]}}, "structure_relaxed_by_dft": {"cubic_cell_side_angstrom": 11.164, "positions_angstrom": {"C": [[1.825, 1.128, 0.031], [8.765, 6.338, 3.053], [1.783, 4.939, 8.141], [6.418, 0.057, 10.624], [8.298, 1.898, 1.884], [7.092, 6.024, 7.012], [2.158, 3.564, 7.887], [6.51, 8.184, 8.317], [11.102, 1.349, 3.694], [1.655, 3.52, 1.983], [4.581, 4.645, 6.293], [8.701, 7.154, 8.587], [10.833, 0.405, 7.919], [0.504, 5.312, 7.775], [4.799, 0.476, 3.819], [2.428, 4.684, 1.989], [6.065, 2.55, 10.662], [6.941, 9.209, 9.227], [6.944, 4.679, 1.091], [5.495, 1.26, 1.625], [4.633, 0.454, 2.353], [9.137, 8.1, 9.535], [10.511, 3.085, 10.767], [6.785, 3.746, 3.816], [8.548, 0.609, 1.14], [10.348, 0.979, 8.953], [7.399, 7.136, 8.004], [7.721, 11.08, 0.092], [5.517, 1.213, 0.082], [10.8, 4.829, 6.721], [3.65, 10.705, 1.572], [9.202, 3.086, 10.329], [10.477, 8.1, 10.072], [2.462, 9.959, 5.195], [5.901, 6.295, 3.816], [6.479, 1.03, 5.732], [9.662, 6.295, 8.101], [4.212, 5.227, 10.631], [3.32, 7.61, 7.404], [8.223, 5.177, 6.456], [6.052, 0.961, 4.359], [9.81, 11.133, 1.205], [9.494, 5.38, 7.0], [10.889, 9.176, 10.967], [1.628, 7.027, 10.214], [4.368, 5.54, 9.304], [8.576, 10.057, 10.788], [1.673, 2.427, 8.474], [1.951, 8.134, 11.158], [5.275, 8.088, 5.666], [8.203, 9.107, 9.863], [0.247, 7.1, 9.645], [9.865, 10.077, 0.222], [1.917, 3.727, 4.828], [9.743, 3.834, 4.126], [0.356, 0.143, 6.779], [2.995, 7.749, 0.931], [10.972, 6.305, 8.563], [5.032, 10.497, 8.322], [3.53, 1.466, 6.353], [6.115, 10.375, 9.466], [1.112, 9.254, 0.207], [3.04, 6.744, 4.588]], "Si": [[2.931, 5.0, 3.799], [1.673, 2.249, 3.623], [3.888, 8.881, 1.959], [9.872, 2.506, 2.837], [8.236, 1.717, 6.209], [10.184, 0.638, 5.215], [7.17, 5.387, 2.768], [2.356, 8.199, 5.756], [10.296, 5.334, 3.001], [6.724, 2.028, 2.911], [11.031, 10.99, 2.601], [3.599, 0.561, 11.031], [8.686, 7.716, 4.163], [0.748, 9.719, 5.795], [4.096, 6.484, 6.125], [0.145, 4.387, 5.028], [2.797, 6.432, 8.749], [5.241, 0.953, 7.169], [0.649, 1.919, 9.991], [3.298, 10.628, 9.02], [2.141, 0.882, 7.5], [8.174, 3.803, 5.108], [3.131, 3.346, 6.284], [4.591, 7.668, 3.943], [5.657, 4.79, 7.854], [10.148, 9.588, 4.261], [6.323, 2.529, 8.766], [11.095, 3.692, 1.265], [8.731, 2.066, 8.718], [5.538, 4.187, 0.195], [2.773, 5.933, 0.552], [6.752, 7.088, 5.342], [3.216, 0.422, 4.775], [5.216, 4.612, 4.419], [1.681, 10.817, 1.185], [7.78, 3.15, 0.423], [4.954, 8.704, 7.404]]}}, "run_times": ["melt and quenches on learned NEPs in LAMMPS, and an anneal on PET-MAD-S 1.6, 6 runs (100 atoms): 3,396 to 5,727 s each on 4 vCPUs (AMD EPYC, Intel Xeon).", "r²SCAN+rVV10 relaxation in VASP, 6 runs (100 atoms): 407 to 624 s each on 16 vCPUs (AMD EPYC, Intel Xeon).", "r²SCAN response to a field in VASP, with no result, 3 runs: 56 to 87 s each on 16 vCPUs (AMD EPYC).", "r²SCAN+rVV10 elastic constants in VASP, 6 runs (100 atoms): 650 to 1,578 s each on 16 vCPUs (AMD EPYC).", "HSE06 levels in VASP, 4 runs (100 atoms): 55 to 149 s each on 16 vCPUs (AMD EPYC, Intel Xeon).", "r²SCAN optical spectrum in VASP, 4 runs (100 atoms): 337 to 617 s each on 16 vCPUs (AMD EPYC).", "r²SCAN response to a field in VASP (100 atoms): 3,141 s on 16 vCPUs (AMD EPYC).", "a step, with no result, 2 runs: 707 to 13,101 s each on 16 vCPUs (AMD EPYC)."]}